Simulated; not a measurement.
{"formula": "CaMnMo2O8", "space_group": "I-4m2", "property": "magnetocrystalline anisotropy and orbital moments", "method": {"name": "r²SCAN with spin–orbit coupling, in the projected form, by second variation", "program": "dft", "known_error": "On insulators with first-row d³ or high-spin d⁵ ions in our tests, it missed the measured anisotropy by up to 0.35 meV per magnetic atom. On eight of those in the DFT code, second variation missed by up to 0.13 meV, which was half of that crystal's measured value, and gave the wrong sign for one with a tiny anisotropy. r²SCAN has no unique form for spins that can tilt. On 60 random magnets with small cells, in the DFT code but with older PAW data and coarser k-meshes, the spin–orbit part in its multicollinear form, which we trust less, differed from the projected form's by a median of 21%, and had the other sign for 6. In the projected form, second variation came within 10% of self-consistent runs for 56 of the 58 of those that had both."}, "notes": ["In the calculated order, spins are opposed in all of the Mn–Mn pairs at 6.04 Å and in none at 6.59 Å. The real crystal's pattern can be another.", "Spin–orbit coupling is added to the collinear state by second variation. In r²SCAN the spin moments within atomic spheres are Mn ±4.33 μB. This calculation leaves out the U, so its moments and gap differ from the ground state's. Without spin–orbit coupling, and on a rough k-mesh, the gap is about 3.0 eV.", "The anisotropy is for 0 K, and includes the dipolar energy.", "The remaining notes are on the crystal's structure and ground state.", "In our tests on oxides of divalent Mn or Ni, the gap in r²SCAN with a U was mostly too narrow, by up to 1.8 eV.", "r²SCAN+U can choose the wrong magnetic order, or give one to a crystal that really has none."], "caution": "Some of these results are doubtful; see the notes after them.", "structure": {"cell": {"a": 7.15, "c": 6.593}, "sites": [["Ca", "2a", 0, 0, 0], ["Mn", "2c", 0, 0.5, 0.25], ["Mo", "2b", 0, 0, 0.5], ["Mo", "2d", 0, 0.5, 0.75], ["O", "8i", 0.1978, 0, 0.6625], ["O", "8i", 0.3074, 0, 0.0839]], "relaxed_in": "r²SCAN+U (U = 1.7 eV on Mn and 2.7 eV on Mo)", "starting_structure": "a calculated one from the Alexandria database"}, "values": {"anisotropy_constant_MJ_per_m3": -0.0019, "anisotropy_energy_meV_per_magnetic_atom": -0.002, "easy_plane_at_right_angles_to": "c", "direction_is_clear_of_the_known_error": false}, "ground_state": {"method": "r²SCAN+U", "program": "dft", "energy_above_hull_meV_per_atom": 82, "magnetic_order": "antiferromagnetic"}, "notes_on_the_results": {"notes": ["The spins come out lying in the plane at right angles to c. Along c they cost 0.0020 meV per magnetic atom more, so K = −0.0019 MJ/m³, to within about 0.0001 from the k-points and their smearing. K is less than semilocal functionals usually miss by in an insulator, so which direction is easier isn't settled.", "In meV per magnetic atom, the energy along a less that along c is made of −0.0057 from spin–orbit coupling in second variation and +0.0037 from the dipolar fields between the atoms (without a sample's shape). Half the change in each element's spin–orbit energy is Ca +0.0003, Mn −0.0074, Mo +0.0008, O −0.0005. That splits what two elements cause together equally between them, and would add up to the first part if second order were exact.", "Orbital moments projected on orthogonalised (Löwdin) atomic orbitals are all under 0.002 μB.", "The dipolar part is summed over the spin density of the run without spin–orbit coupling. It leaves out each atom's field on itself, taking an atom to be all the points that lie nearest to it. With touching spheres as the atoms, it would be +0.0123 meV per magnetic atom, in place of +0.0037.", "In its projected form, r²SCAN sees the spin density only along the direction that is being tested, so a tilt of the spins away from that direction has no exchange field.", "The finest k-mesh has 288 points, with a smearing of 0.05 eV. The directions are compared by their free energies at that smearing. The PAW data and the cutoff, of 594 eV, are the defaults of the DFT code."]}, "run_times": {"this_property": ["r²SCAN single point (24 atoms, 36 k-points, spin-polarised): 38 s on 4 vCPUs (Intel Xeon).", "NumPy and SciPy, dipolar sum over the spin density: 26 s on 4 vCPUs (Intel Xeon).", "r²SCAN single point with force-theorem magnetic anisotropy, continued from the converged state (24 atoms, 36 k-points, 288-point k-mesh for the non-self-consistent bands, spin-polarised): 4.2 min on 4 vCPUs (Intel Xeon).", "Together these used 21 vCPU-minutes."]}}